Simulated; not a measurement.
{"formula": "Ti3Ir2Pt", "space_group": "Cmmm", "property": "Mössbauer parameters", "of": {"nucleus": "193Ir"}, "method": {"name": "r²SCAN", "program": "dft", "known_error": "These runs use the DFT code's usual PAW data, as the ground state did."}, "notes": ["The hyperfine field rests on the calculated magnetic order, leaves out its orbital and dipolar parts, which can be as large, and isn't given as a value. It has hardly been tested at this nucleus, and may be several times off.", "Spin–orbit coupling is left out, which can move the gradients at and beside Ir and Pt. In our tests it moved some heavy elements' by next to nothing, and Bi's in Bi₂Se₃ by over half.", "The gradients are those of the magnetic state, whose order, uneven filling of the orbitals or slight distortion can give a site a gradient or an asymmetry that the structure's symmetry forbids."], "caution": "The crystal's structure or ground state is in some doubt; see the notes after the results.", "structure": {"cell": {"a": 4.078, "b": 12.209, "c": 3.622}, "sites": [["Ti", "2a", 0, 0, 0], ["Ti", "4i", 0, 0.3313, 0], ["Ir", "4j", 0, 0.1658, 0.5], ["Pt", "2c", 0.5, 0, 0.5]], "relaxed_in": "r²SCAN", "starting_structure": "a calculated one from the Alexandria database"}, "values": {"sites": {"Ir": {"isomer_shift_mm_per_s": 1.22, "quadrupole_splitting_mm_per_s": 1.12, "Vzz_1e21_V_per_m2": 7.27, "asymmetry": 0.02, "Vzz_axis": "along c", "contact_hyperfine_field_T": null}}}, "ground_state": {"method": "r²SCAN", "program": "dft", "energy_above_hull_meV_per_atom": 38, "magnetic_order": "antiferromagnetic"}, "notes_on_the_results": {"notes": ["The parameters are for atoms at rest. Velocities are for the γ ray of 73 keV. The splitting has the sign of eQVzz, for the ground level's tabulated quadrupole moment Q of +751 mb (Stone, IAEA, INDC(NDS)-0833, 2021).", "At Ir the calculation gives a contact hyperfine field of zero.", "By Löwdin's projections in the DFT code, Ir's d orbitals hold 8.02 electrons, and dxy + dx²−y² − (dxz + dyz)/2 − dz² is −0.06, with z along the axis of Vzz. These counts move charge from anions to cations, so they compare only between sites with like neighbours, and to about 0.03 electron. A positive imbalance makes Vzz more positive, but uneven p orbitals, which aren't counted, often outweigh it.", "The isomer shift is against Ir metal, from the density at the nucleus by a straight line that is fitted to the measured shifts of 7 sites. So few sites make the known error itself unsure, and five of them are complex ions, which we calculated in salts of our own choice.", "The remaining notes are on the crystal's structure and ground state.", "DFT often gives a metal weak moments that the real one lacks, so this one's may not be real."]}, "run_times": {"this_property": ["r²SCAN single point with electric field gradients (12 atoms, 1,120 k-points, spin-polarised): 2.6 min on 16 vCPUs (Intel Xeon).", "r²SCAN single point with electric field gradients on a coarser k-mesh as a check (12 atoms, 480 k-points, spin-polarised): 1.9 min on 4 vCPUs (Intel Xeon).", "r²SCAN single point (12 atoms, 480 k-points, spin-polarised): 29 s on 16 vCPUs (AMD EPYC).", "Together these used 58 vCPU-minutes."]}}